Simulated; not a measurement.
{"formula": "PtAg2Au5", "space_group": "Pbam", "property": "orbital make-up of the electronic states", "method": {"name": "r²SCAN, with Löwdin's projections of the states", "program": "our DFT code", "known_error": "In our tests on 61 crystals, our DFT code and VASP agreed within 0.05 eV on a centre and 1 point on a share nine times in ten, but another choice of orbitals often changes a share by 10 to 60% of itself, and typically moves a centre by 0.1 eV, or by 0.3 for an early metal's d and 0.7 for a metal's p."}, "notes": ["Our DFT code projects the states on free atoms' orbitals, made orthogonal by Löwdin's method, and our own script averages over energy, so counts and shares are approximate.", "A shell's centre is the mean energy of the middle 80% of its filled states, over all its element's atoms, and its marks are the means around their 10% and 90% points. Its count includes its share of the bonds, so a formally empty shell has one too.", "Energies are from the Fermi level, and states are counted down to −12 eV. A shell may have gaps between its marks, so its centre is a mean and needn't be a level. Weight in a distant band can pull a mark far out, and the centre too.", "Densities of states are of both spins, and are converged to about 5%, except beside narrow peaks and in dips. Those at the Fermi level are averaged over about 0.1 eV, so beside a steep edge they take in its tail.", "These states are calculated without spin–orbit coupling, which would split Au 5d and Pt 5d."], "caution": "Some of these results are doubtful; see the notes after them.", "structure": {"cell": {"a": 5.777, "b": 11.53, "c": 4.104}, "sites": [["Pt", "2a", 0, 0, 0], ["Ag", "4h", 0.2449, 0.3748, 0.5], ["Au", "2c", 0, 0.5, 0], ["Au", "4g", 0.0073, 0.7517, 0], ["Au", "4h", 0.2408, 0.1223, 0.5]], "relaxed_in": "r²SCAN", "starting_structure": "a calculated one from the Alexandria database"}, "values": {"filled_shells": {"Pt 5d": {"electrons_per_atom": 9.3, "centre_eV": -2.34, "lower_mark_eV": -5.3, "upper_mark_eV": -1.0}, "Ag 4d": {"electrons_per_atom": 9.9, "centre_eV": -4.42, "lower_mark_eV": -6.2, "upper_mark_eV": -2.5}, "Au 5d": {"electrons_per_atom": 9.8, "centre_eV": -4.25, "lower_mark_eV": -6.2, "upper_mark_eV": -2.2}}, "states_at_the_fermi_level_per_eV_per_atom": 0.28, "mean_states_per_eV_per_atom_in_ranges_from_the_fermi_level": {"−1.5 to 0 eV": 0.61, "−0.3 to 0 eV": 0.33, "0 to 0.3 eV": 0.22, "0 to 1.5 eV": 0.26}, "shares_at_the_fermi_level_percent": {"Au 5d": 17, "Pt 5d": 17, "Ag 4d": 6, "the rest": 60}, "states_at_the_fermi_level_per_eV_per_atom_of_its_element": {"Pt 5d": 0.37, "Ag 4d": 0.069, "Au 5d": 0.076}}, "ground_state": {"method": "r²SCAN", "program": "our DFT code", "energy_above_hull_meV_per_atom": 5, "magnetic_order": "none"}, "notes_on_the_results": {"notes": ["Within 1.5 eV of the Fermi level the density of states, per eV and atom and averaged over about 0.1 eV, is highest (1.55) at −1.40 eV. Within 1.5 eV of the Fermi level it is lowest (0.21) at +0.15 eV.", "The rest of the states lies in shells that aren't named, such as most elements' outer s, or in no orbital, as between the atoms. At the Fermi level it is so large that the named shells are a poor description. Most metals' empty p shells aren't projected on, so their neighbours' counts and shares take in part of that weight."]}, "run_times": {"this_property": ["Our DFT code, r²SCAN single point with density of states (16 atoms, 162 k-points, 1,152-point k-mesh for the density of states): 98 s on 16 vCPUs (Intel Xeon)."]}}